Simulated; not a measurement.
{"reaction": "GeMe(NMe2)3 → GeMe(NMe2)2 + NMe2", "what": "Loss of NMe2 from tris(dimethylamino)(methyl)germane as a radical, in the gas", "ligands": {"Me": "methyl", "NMe2": "dimethylamido"}, "about": "Each species is calculated as one uncharged molecule in vacuum, in its lowest form found, whatever its form in a real solid, liquid or vapour. Molecules are chosen to fill series, and some have never been made.", "series": ["Loss of NMe2 from MMe(NMe2)3 as a radical, in the gas", "Loss of X from GeMeX3 as a radical, in the gas", "Loss of NMe2 from Ge(NMe2)3Z as a radical, in the gas", "Loss of NMe2 from Ge(NMe2)ₙMe₄₋ₙ as a radical, in the gas"], "method": {"program": "The DFT code, in Gaussian basis sets, with all electrons and scalar relativity (X2C).", "structures": "Shapes, conformers and spins were searched with the learned potential OrbMol-v2. The lowest few of each spin were then relaxed in PBE0-D3(BJ), which also gave the harmonic vibrations. That used x2c-TZVPPall on C and H, and the energies' basis on other atoms.", "energies": "Single points on those structures, each with a search for lower electronic states, in x2c-TZVPPall (quadruple zeta from K on) with added diffuse functions, and with no counterpoise correction. Open shells are unrestricted, and so is a singlet where that lowers it. Each species has the spin that is lowest in ωB97M-V, which is the main method. ωB97M(2) is a double hybrid.", "CCSD(T)": "On restricted Hartree–Fock orbitals, in x2c-TZVPPall, plus MP2's change on going to x2c-QZVPPall with added diffuse functions. Hf to Hg instead have cc-pwCVTZ-PP and cc-pwCVQZ-PP, with core potentials. The valence is correlated, with any shells just under it, and the rest is frozen. It isn't extrapolated to a complete basis.", "thermal_terms": "An ideal gas at 1 bar, of rigid rotors with PBE0-D3(BJ)'s unscaled harmonic vibrations. The entropy of modes under about 100 cm⁻¹ is damped by Grimme's formula. Only one conformer counts, so entropies and free energies of floppy molecules are rough. All the methods share these terms, and the spin–orbit shift.", "charges_and_bond_orders": "Intrinsic charges and spin populations come from the DFT code's own form of intrinsic atomic orbitals, and bond orders are Wiberg–Mayer indices in similar orbitals.", "spin_orbit_coupling": "Only degenerate radicals' first-order lowering is counted, from their PBE0 orbitals, or for a free atom from the DFT code's built-in PBE atom."}, "check_against_measurements": "This reaction counts as unchecked, as the check had too few cases like it. On 36 measured main-group bond enthalpies (nearly all to H, halogens or alkyls, and none of them to Ga or In), ωB97M-V is off by a mean of 10 kJ/mol (3.1%), and passes the marks that were set beforehand.", "check_of_the_search": "Of 139 random reactions that were searched again, with 2.5 times the effort and other random starts, 0 of 263 species and 2 of 32 saddles came out over 4 kJ/mol lower. The largest fall in a barrier was 41 kJ/mol (13%). The reaction enthalpies moved by a mean of 0.1 kJ/mol (0.04%). That leaves out 1 whose repeat hadn't ended.", "products_less_reactants": {"enthalpy_at_298_K_kJ_per_mol": {"ωB97M-V": 309.5, "PBE0-D3(BJ)": 291.6, "r²SCAN-D4": 269.5, "ωB97M(2)": 319.1, "CCSD(T)": 320.0}, "agreement": "The 5 values agree on its sign. They span 50 kJ/mol, or 16% of ωB97M-V's.", "its_parts_kJ_per_mol": {"ωB97M-V electronic energy": 322.9, "spin–orbit shift": 0.0, "PBE0-D3(BJ) zero-point energy": -15.9, "heating to 298 K": 2.4}, "PBE0-D3(BJ)_entropy_at_298_K_J_per_mol_K": 205, "ωB97M-V_Gibbs_energy_at_1_bar_kJ_per_mol": {"298 K": 248, "500 K": 206, "700 K": 163}, "D3(BJ)_dispersion's_part_of_PBE0's_value_kJ_per_mol": 21.4}, "the_broken_bond_in_PBE0-D3(BJ)": {"ligand": "NMe2", "distances_Å": {"Ge–N": 1.837}, "bond_order": 0.82, "relaxed_force_constant_N_per_m": 303, "ligand's_intrinsic_charge_e": -0.34, "ligand's_Bader_charge_e": -0.56, "electronic_energy_to_part_the_unrelaxed_fragments_kJ_per_mol": 315, "their_relaxation_afterwards_kJ_per_mol": {"the rest": -9, "the ligand": -2}}, "ceilings_on_the_rate": {"method": "A rough ceiling, as no path was searched: the equilibrium constant, times the rate at which the two products would rejoin if every collision of hard spheres 5 Å across did so, and at most kT/h. A barrier to rejoining, a change of spin or the need to line up makes the real rate lower, perhaps by powers of ten. It's the forward rate alone, in the high-pressure limit, so a small molecule at a reactor's pressure can be far slower, and a surface far faster. The rates aren't checked against measurements, and an error of 10 kJ/mol changes one 8-fold at 300 °C. The methods share their entropies, whose error can be tenfold too, and isn't in the spread.", "200 °C": {"log10_of_the_rate_per_s": {"ωB97M-V": -13.5, "PBE0-D3(BJ)": -11.5, "r²SCAN-D4": -9.1, "ωB97M(2)": -14.6, "CCSD(T)": -14.7}, "spread_across_methods_in_powers_of_ten": 5.6, "in_ωB97M-V": {"set_by": "the products' parting", "ΔH_kJ_per_mol": 308, "log10_of_the_prefactor_of_exp(−ΔH/RT)_per_s": 20.5}}, "300 °C": {"log10_of_the_rate_per_s": {"ωB97M-V": -7.6, "PBE0-D3(BJ)": -5.9, "r²SCAN-D4": -3.9, "ωB97M(2)": -8.4, "CCSD(T)": -8.5}, "spread_across_methods_in_powers_of_ten": 4.6, "in_ωB97M-V": {"set_by": "the products' parting", "ΔH_kJ_per_mol": 307, "log10_of_the_prefactor_of_exp(−ΔH/RT)_per_s": 20.5}}, "400 °C": {"log10_of_the_rate_per_s": {"ωB97M-V": -3.4, "PBE0-D3(BJ)": -2.0, "r²SCAN-D4": -0.3, "ωB97M(2)": -4.1, "CCSD(T)": -4.2}, "spread_across_methods_in_powers_of_ten": 3.9, "in_ωB97M-V": {"set_by": "the products' parting", "ΔH_kJ_per_mol": 306, "log10_of_the_prefactor_of_exp(−ΔH/RT)_per_s": 20.4}}}, "species": [{"species": "GeMe(NMe2)3", "name": "tris(dimethylamino)(methyl)germane", "formula": "C7H21GeN3", "spin": "singlet", "starts_relaxed": {"by the learned potential": 32, "by DFT, until clearly higher": 2}, "in_PBE0-D3(BJ)": {"bonds_to_the_centre": [{"ligand": "Me", "count": 1, "distances_Å": {"Ge–C": 1.941}, "bond_order": 0.88, "relaxed_force_constant_N_per_m": 261, "ligand's_intrinsic_charge_e": -0.24}, {"ligand": "NMe2", "count": 3, "distances_Å": {"Ge–N": 1.837}, "bond_order": 0.82, "relaxed_force_constant_N_per_m": 303, "ligand's_intrinsic_charge_e": -0.34}], "angles_degrees": {"C–Ge–N": [109, 116], "N–Ge–N": [103, 117]}, "centre's_charge_e": {"intrinsic": 1.24, "Bader": 2.05}, "dipole_moment_D": 0.78, "highest_filled_level_eV": -5.66, "orbital_gap_eV": 5.39, "zero_point_energy_kJ_per_mol": 744.3, "entropy_at_298_K_J_per_mol_K": 540, "strongest_harmonic_infrared_bands_[cm⁻¹,km/mol]": [[996, 305], [1243, 132], [2952, 442], [2964, 180], [3018, 338]], "atoms_Å": "Ge 0.000 0.000 0.000; C -1.887 -0.131 -0.434; H -2.067 -0.155 -1.508; H -2.410 0.726 -0.012; H -2.291 -1.042 0.007; C 2.260 -1.659 -0.329; N 0.849 -1.519 -0.589; C 0.454 -2.112 -1.841; H 2.889 -1.212 -1.115; H 2.518 -1.185 0.620; H 2.532 -2.720 -0.260; H -0.621 -2.015 -1.996; H 0.687 -3.184 -1.843; H 0.963 -1.669 -2.713; C 2.018 1.939 -0.362; N 0.638 1.607 -0.620; C 0.172 2.116 -1.884; H 2.334 1.523 0.595; H 2.146 3.028 -0.315; H 2.703 1.564 -1.139; H -0.881 1.872 -2.037; H 0.259 3.209 -1.910; H 0.738 1.726 -2.746; C 0.084 1.235 2.532; N 0.406 0.046 1.784; C 0.246 -1.160 2.557; H 0.184 2.119 1.901; H -0.941 1.221 2.937; H 0.765 1.346 3.384; H 0.465 -2.035 1.944; H 0.935 -1.161 3.410; H -0.773 -1.275 2.963"}}, {"species": "GeMe(NMe2)2", "name": "bis(dimethylamido)(methyl)germanium", "formula": "C5H15GeN2", "spin": "doublet", "⟨S²⟩_in_ωB97M-V": 0.755, "starts_relaxed": {"by the learned potential": 32, "by DFT, until clearly higher": 3}, "in_PBE0-D3(BJ)": {"bonds_to_the_centre": [{"ligand": "Me", "count": 1, "distances_Å": {"Ge–C": 1.97}, "bond_order": 0.92, "relaxed_force_constant_N_per_m": 219, "ligand's_intrinsic_charge_e": -0.23}, {"ligand": "NMe2", "count": 1, "distances_Å": {"Ge–N": 1.853}, "bond_order": 0.92, "relaxed_force_constant_N_per_m": 273, "ligand's_intrinsic_charge_e": -0.28}, {"ligand": "NMe2", "count": 1, "distances_Å": {"Ge–N": 1.863}, "bond_order": 0.94, "relaxed_force_constant_N_per_m": 258, "ligand's_intrinsic_charge_e": -0.25}], "angles_degrees": {"C–Ge–N": [105, 108], "N–Ge–N": [105]}, "centre's_charge_e": {"intrinsic": 0.76, "Bader": 1.33}, "centre's_intrinsic_spin_population": 0.55, "dipole_moment_D": 0.29, "highest_filled_level_eV": -4.79, "orbital_gap_eV": 2.73, "zero_point_energy_kJ_per_mol": 525.7, "entropy_at_298_K_J_per_mol_K": 466, "strongest_harmonic_infrared_bands_[cm⁻¹,km/mol]": [[986, 148], [1240, 55], [2961, 248], [2970, 257], [3024, 165]], "atoms_Å": "Ge 0.000 0.000 0.000; C -1.434 0.111 1.346; H -1.093 -0.349 2.274; H -2.302 -0.436 0.979; H -1.721 1.147 1.525; C 2.714 0.812 -0.053; N 1.571 0.579 0.795; C 1.526 1.496 1.906; H 2.761 1.845 -0.427; H 3.644 0.620 0.497; H 2.697 0.148 -0.919; H 0.657 1.305 2.536; H 2.419 1.371 2.531; H 1.497 2.551 1.592; C -0.719 -2.496 -1.112; N 0.249 -1.825 -0.281; C 1.564 -2.401 -0.375; H -1.700 -2.025 -1.019; H -0.448 -2.495 -2.178; H -0.821 -3.543 -0.799; H 1.999 -2.338 -1.385; H 2.238 -1.911 0.327; H 1.516 -3.465 -0.113"}}, {"species": "NMe2", "name": "dimethylaminyl radical", "formula": "C2H6N", "smiles": "C[N]C", "spin": "doublet", "⟨S²⟩_in_ωB97M-V": 0.754}], "run_times": ["search over shapes, conformers and spins, with the learned potential OrbMol-v2, 3 runs (9 to 32 atoms): 11 to 331 s each on 4 vCPUs (AMD EPYC).", "PBE0-D3(BJ) relaxations and vibrations, in the DFT code (32 atoms): 359 s on 16 vCPUs (AMD EPYC).", "single points in four functionals, with PBE0's charges and bond orders, in the DFT code (32 atoms): 178 s on 16 vCPUs (AMD EPYC).", "PBE0-D3(BJ) relaxations and vibrations, in the DFT code (23 atoms): 377 s on 8 vCPUs (AMD EPYC).", "single points in four functionals, with PBE0's charges and bond orders, in the DFT code (23 atoms): 129 s on 8 vCPUs (AMD EPYC).", "PBE0-D3(BJ) relaxations and vibrations, in the DFT code (9 atoms): 16 s on 4 vCPUs (AMD EPYC).", "single points in four functionals, with PBE0's charges and bond orders, in the DFT code (9 atoms): 31 s on 4 vCPUs (AMD EPYC).", "CCSD(T) in a triple-zeta basis, and MP2 in a quadruple-zeta one, in the DFT code, 2 runs (23 to 32 atoms): 65 s each on one H200.", "CCSD(T) in a triple-zeta basis, and MP2 in a quadruple-zeta one, in the DFT code (9 atoms): 28 s on 8 vCPUs (AMD EPYC).", "PBE0-D3(BJ) single points of the two unrelaxed fragments, in the DFT code (23 atoms): 9 s on 8 vCPUs (AMD EPYC)."]}